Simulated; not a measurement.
{"formula": "RhTi2Se4", "space_group": "C2/m", "property": "magnetic ground state among collinear orders", "method": {"name": "r²SCAN", "program": "dft", "known_error": "On metals with no moment on V to Ni or in an f shell in our tests, it told rightly whether a magnet has a net moment or is an antiferromagnet in 4 of 7, gave moments to 7 of 18 that have no magnetic order, and made weak magnets' moments several times too large. Its competing phases and elements may have used any of our builds. Put on one zero, their energies agreed within 0.13 meV per atom in nine of ten, but about one magnetic run in fifty ended in another state."}, "values": {"magnetic_order": "none", "kind_of_order_is_decided_in_this_method": true, "net_moment_μB_per_formula_unit": 0.0}, "structure": {"cell": {"a": 13.314, "b": 3.599, "c": 6.216, "beta": 116.39}, "sites": [["Rh", "2a", 0, 0, 0], ["Ti", "4i", 0.2543, 0, 0.2712], ["Se", "4i", 0.1171, 0, 0.4548], ["Se", "4i", 0.3723, 0, 0.035]], "relaxed_in": "r²SCAN", "starting_structure": "a calculated one from the Alexandria database"}, "ground_state": {"method": "r²SCAN", "program": "dft", "energy_above_hull_meV_per_atom": 44}, "notes_on_the_results": {"notes": ["No lower state came from starting with parallel or opposed spins."]}}